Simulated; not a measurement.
{"formula": "RhSb2", "space_group": "P2_1/c", "property": "band gap", "method": {"name": "HSE06, without phonons or spin–orbit coupling, but for the values that name the coupling", "program": "dft"}, "notes": ["HSE06's band edges were sought on its k-mesh, at points where the ground state's bands lie at or near their edges, and where its own levels pointed to a narrower gap. So a place that symmetry doesn't fix is usually taken from those bands, and is only rough.", "The change that spin–orbit coupling makes to the gap is from HSE06 made self-consistent with it.", "Coordinates of k are in the reciprocal axes of the conventional cell."], "structure": {"cell": {"a": 6.661, "b": 6.606, "c": 6.738, "beta": 116.21}, "sites": [["Rh", "4e", 0.2288, -0.0001, 0.2133], ["Sb", "4e", 0.1552, 0.1378, 0.8252], ["Sb", "4e", 0.349, 0.6357, 0.1274]], "relaxed_in": "r²SCAN", "starting_structure": "a measured one from the Crystallography Open Database"}, "values": {"band_gap_eV": 0.12, "gap_type": "indirect", "valence_top_at": "near k = (0.21, 0, 0.29)", "conduction_bottom_at": "zone-boundary point k = (0.5, 0, 0)", "least_direct_gap_eV": 0.27, "least_direct_gap_at": "zone-boundary point k = (0.5, 0, 0)", "band_gap_with_spin_orbit_eV": 0.15, "least_direct_gap_with_spin_orbit_eV": 0.28}, "ground_state": {"method": "r²SCAN", "program": "dft", "energy_above_hull_meV_per_atom": 0, "band_gap_eV": 0.06, "band_gap_with_spin_orbit_eV": 0.07, "magnetic_order": "none"}, "notes_on_the_results": {"notes": ["The coupling changes the ground state's gap, and its direct gaps on average, by so little that the bands are taken not to be inverted by it."], "on_the_method": {"known_error": "In our tests on 13 compounds of Ru, Rh or Os without moments, to which it gave under 2.3 eV, HSE06's gap was always wider than the measured one, by 0.35 eV on average."}}, "run_times": {"this_property": ["HSE06 single point with band energies, 9 runs (12 atoms): from 28 s (3×3×3 k-mesh, bands at 7 k-points) to 50 s (64 k-points, bands at 7 k-points) on 16 vCPUs (AMD EPYC), summing to 5.7 min.", "HSE06+SOC single point with band energies, 3 runs (12 atoms, 36 k-points): from 3.1 min (bands at 3 k-points) to 3.5 min (bands at 5 k-points) on 32 vCPUs (AMD EPYC), summing to 9.8 min.", "Together these used 6.7 vCPU-hours."]}}